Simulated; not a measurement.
{"formula": "Ra2NCl", "space_group": "R-3m", "property": "refractive index and optical absorption", "method": {"name": "r²SCAN+rVV10 by independent particles, moved to HSE06's gap, without excitons, local fields, phonons or spin–orbit coupling", "program": "dft", "known_error": "In our tests on 54 crystals with direct gaps over 1.2 eV, it missed the refractive index measured below the gap by 3% on average, while Abbe numbers were about a quarter too high, and absorption near the edge was often only half the measured."}, "notes": ["The onsets share the error of HSE06's gap. In our tests on 150 semiconductors to which it gave 1 to 4 eV, HSE06 missed the measured gap by 0.3 eV on average, and was up to about 1 eV too narrow in ionic ones.", "Coordinates of k are in the reciprocal axes of the conventional cell.", "The remaining notes are on the crystal's structure and ground state.", "Nearly all the compounds of Ra from which the hull is built are copies of like elements' compounds, so a missing competing phase is likelier than usual.", "The gap in r²SCAN+rVV10 is typically 20 to 30% too narrow, by our tests."], "caution": "Some of these results are doubtful; see the notes after them.", "values": {"refractive_index_at_long_wavelengths": 2.2, "electronic_permittivity": 4.83, "refractive_index_at_589_nm": 2.37, "refractive_index_at_589_nm_by_polarisation": {"across c": 2.39, "along c": 2.34}, "birefringence_at_long_wavelengths": 0.046, "birefringence_at_589_nm": 0.052, "abbe_number": null, "onset_of_direct_absorption_at_1_per_μm_eV": 2.6, "onset_above_band_gap_eV": 0.93, "onset_of_direct_absorption_at_10_per_μm_eV": 3.0, "direct_absorption_at_589_nm_per_μm": 0.26, "efficiency_of_an_ideal_solar_cell_0.5_μm_thick_by_direct_absorption_percent": 10.8}, "structure": {"cell": {"a": 4.188, "c": 23.66}, "sites": [["Ra", "6c", 0, 0, 0.2685], ["N", "3a", 0, 0, 0], ["Cl", "3b", 0, 0, 0.5]], "relaxed_in": "r²SCAN+rVV10", "starting_structure": "a guess, made by putting other elements into another crystal's structure, with its cell estimated from like compounds, by learned potentials and a fit to DFT's volumes"}, "ground_state": {"method": "r²SCAN+rVV10", "program": "dft", "energy_above_hull_meV_per_atom": 0, "magnetic_order": "none"}, "notes_on_the_results": {"notes": ["Every transition is moved up by 0.69 eV, which makes the least direct gap 1.81 eV, as in HSE06. The band gap in HSE06 is 1.67 eV, and without phonons nothing is absorbed between the two.", "The transition across r²SCAN+rVV10's least direct gap, at the zone-boundary point k = (0, 0.5, 1), is weak: its Kane energy 2|p|²/m is 0.02 eV, as a mean over polarisations (0.02 across c and 0.01 along c). No transition at that point up to 3.0 eV higher has a mean Kane energy of 1 eV.", "Direct absorption that is under 1 per μm, but can still matter in a thick piece, begins at the least direct gap of 1.81 eV.", "Some polarisation reaches 1 per μm at 2.59 eV, and at 2.71 eV all of them do, a spread of 0.12 eV. By axis, it is first reached at 2.59 eV across c and 2.71 eV along c.", "Up to 9 eV, the mean ε₂, smoothed by 0.1 eV, has peaks of 5.2 at 5.1 eV and 4.2 at 7.4 eV.", "Light of 589 nm lies above the direct gap, so the index there is the real part of a complex one, which we haven't tested and which can change fast with the wavelength. The mean index rises by 0.1913 from 656 to 486 nm, for an Abbe number of 7.2, which doesn't count, since the crystal absorbs at or near those wavelengths.", "Sunlight (AM1.5G) offers 23.3 mA/cm² above the band gap of 1.67 eV, of which a film 500 nm thick on a mirror, with no reflection at its front, absorbs 8.7 by direct transitions. With only the radiative loss of a perfect absorber with that gap, a film's efficiency would be 10.8%.", "Spin–orbit coupling, which is left out, narrows the least direct gap by 0.07 eV, and may move the onsets by as much."]}, "run_times": {"this_property": ["HSE06 single point with band energies (4 atoms, 196 k-points, bands at 2 k-points): 22 s on 16 vCPUs (AMD EPYC).", "r²SCAN+rVV10 single point with independent-particle optics, 2 runs (4 atoms, 196 k-points): 17 s (1 k-point for the optics, 18 empty bands) and 2.5 min (32 empty bands, k·p interpolation between the k-points) on 4 vCPUs (AMD EPYC).", "Together these used 17 vCPU-minutes."]}}